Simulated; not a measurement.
{"material": "amorphous Sn₇₆Mg₁₈Ga₆ oxide", "family": "amorphous oxide semiconductors", "design": {"base": "Sn", "second": "Mg", "second_percent": 18, "third": "Ga", "third_percent": 6, "fourth": null, "fourth_percent": 0}, "nominal_atomic_percent": {"Ga": 2.15, "Mg": 6.45, "O": 64.16, "Sn": 27.24}, "method": "One cell of this glass, which learned potentials quenched from the melt and DFT then relaxed. One cell's values scatter about the glass's. Springs kept the hot anions from pairing. So fast a quench leaves more disorder than a real glass has, and the composition may really crystallise or unmix. VASP then calculated the cells in r²SCAN+rVV10 at one k-point, without spin. A cell counts as relaxed if no force is over 0.15 eV/Å. A learned potential proposes how the ions follow a strain or a field, and directions in which it slides are pinned. That can leave one cell's modulus a fifth too high. The moduli are Voigt's averages, an upper bound. Neighbours are counted within 1.32 times the cation's usual distance to its three nearest anions, and their means are over the cations. The mean bond length averages each kind of bond's median. The formation energy is from the elements' crystals and molecules, whose runs had their own cutoff and k-meshes, with no correction. The electrons' responses are plain r²SCAN's. ε∞ is from our DFT code, by perturbation theory on a 3×3×3 mesh, with the cells as VASP had relaxed them. The ions' part of κ is VASP's, with Born charges from a finite field at one k-point. The spectrum is VASP's, of independent electrons on a 3×3×3 mesh, with the empty bands raised by HSE06's shift. Tauc's line is fitted where α is 30,000 to 200,000 per cm, and no gap is given where it ends well below the cells' lowest transitions. The index is at 633 nm, from our DFT code's ε∞, with that spectrum's dispersion.", "check_against_measurements": {"summary": "Against measurements on dense films and bulk glasses of oxides and oxynitrides, this method's mean error, and its root-mean-square error in a change, were: density 1% low and 5% (45 cases); Young's modulus 18% low and 21% (29 cases); index 1% high and 3% (34 cases); dielectric constant κ 3% low and 37% (76 cases); Tauc gap 13% low and 23% (31 cases, and 1 with no value). Over amorphous materials of all sorts, they were 1% high and 2% for 50 bond lengths, and 1% high and 13% for 53 coordination numbers. No formation energy or thermal conductivity was compared. Those cases had ε∞ from VASP's finite field at one k-point, so the index and κ with our DFT code's ε∞ haven't been compared with measurements.", "properties": {"density": {"bar": "met", "least_change_taken_as_resolved": "12%"}, "Young's modulus": {"bar": "missed, with an error in a change of 21% (23% among films), against a bar of 11% and 64% for predicting no change", "least_change_taken_as_resolved": "26%"}, "refractive index": {"bar": "missed, with an error in a change of 4.1% among films, against a bar of 3.5% and 19% for predicting no change", "least_change_taken_as_resolved": "7%"}, "dielectric constant κ": {"bar": "missed, with an error in a change of 37% (45% among films), against a bar of 15% and 90% for predicting no change", "least_change_taken_as_resolved": "57%"}, "mean bond length": {"bar": "missed, with an error in a change of 2.7% among films, against a bar of 2% and 22% for predicting no change", "least_change_taken_as_resolved": "4%"}, "mean coordination number": {"bar": "missed, with an error in a change of 13% (15% among films), against a bar of 10% and 69% for predicting no change", "least_change_taken_as_resolved": "17%"}}}, "atoms_in_the_cell": {"Ga": 2, "Mg": 7, "O": 64, "Sn": 27}, "density_g_per_cm3": 6.083, "youngs_modulus_gpa": 139.09, "mean_coordination": 5.611, "mean_bond_length_angstrom": 2.06, "formation_energy_ev_per_atom": -1.922, "static_dielectric_constant": 13.938, "refractive_index": 2.07, "bulk_modulus_gpa": 106.829, "shear_modulus_gpa": 54.205, "electronic_dielectric_constant": 4.094, "hse06_gap_between_levels_at_gamma_ev": 2.7, "failures": [], "structure_from_the_learned_potential": {"cubic_cell_side_angstrom": 10.751, "positions_angstrom": {"Ga": [[6.691, 10.001, 4.757], [2.124, 3.397, 1.764]], "Mg": [[9.103, 10.536, 8.77], [9.925, 2.786, 10.444], [2.799, 6.378, 7.086], [2.408, 1.453, 10.061], [8.481, 5.307, 6.321], [6.981, 5.079, 10.562], [4.73, 2.727, 0.608]], "O": [[0.941, 2.104, 7.506], [1.553, 6.55, 5.405], [1.454, 9.471, 5.408], [4.438, 1.133, 10.154], [9.815, 3.874, 5.45], [6.329, 6.536, 7.389], [2.555, 8.013, 0.026], [8.239, 9.742, 3.762], [9.755, 6.635, 7.155], [10.259, 9.872, 10.387], [7.197, 0.557, 9.371], [4.996, 5.966, 4.494], [6.736, 4.243, 6.417], [10.745, 9.682, 7.71], [6.706, 9.03, 6.416], [0.964, 2.182, 0.539], [5.748, 0.811, 4.707], [7.832, 6.63, 5.008], [3.801, 5.924, 8.883], [3.786, 4.694, 6.451], [9.644, 7.775, 1.658], [10.025, 8.383, 4.798], [0.595, 9.739, 2.543], [1.342, 4.91, 7.679], [7.064, 6.806, 2.444], [5.43, 8.786, 4.111], [6.118, 4.06, 1.449], [8.63, 6.131, 10.621], [0.936, 3.898, 3.097], [3.256, 10.464, 3.496], [6.192, 7.061, 10.073], [3.141, 3.998, 0.286], [2.495, 2.132, 5.314], [7.291, 9.218, 0.664], [2.273, 10.657, 8.677], [1.425, 6.014, 1.416], [3.27, 2.374, 8.395], [5.124, 9.661, 8.997], [8.267, 8.729, 8.793], [4.511, 6.354, 1.397], [10.491, 1.312, 3.159], [2.712, 7.866, 3.27], [10.21, 5.979, 3.292], [5.69, 1.955, 7.347], [9.447, 1.717, 8.764], [1.936, 10.498, 0.451], [5.164, 3.182, 4.086], [1.751, 7.799, 7.86], [6.103, 1.355, 1.428], [3.41, 2.093, 2.085], [9.072, 1.259, 0.883], [7.974, 3.274, 10.453], [0.066, 4.558, 10.342], [8.016, 1.763, 6.621], [7.921, 2.6, 3.697], [3.542, 10.668, 6.372], [5.972, 3.896, 9.274], [9.065, 4.172, 7.965], [9.232, 3.933, 1.839], [4.702, 9.396, 1.215], [3.119, 4.705, 3.001], [4.117, 7.752, 6.293], [10.728, 7.327, 9.812], [10.468, 0.767, 5.759]], "Sn": [[0.1, 0.442, 1.228], [8.734, 7.495, 3.465], [3.44, 9.014, 4.923], [10.264, 10.3, 4.184], [5.075, 4.943, 2.915], [5.235, 4.847, 7.759], [7.37, 2.419, 8.66], [1.254, 8.971, 9.44], [4.36, 0.645, 8.1], [0.342, 7.927, 6.425], [5.933, 10.666, 0.047], [9.84, 2.495, 6.917], [1.628, 5.993, 3.501], [3.053, 5.996, 0.006], [6.595, 2.535, 5.393], [3.879, 1.593, 3.947], [6.396, 8.27, 8.39], [1.451, 0.221, 6.801], [10.165, 5.707, 1.182], [5.98, 7.289, 5.459], [10.459, 5.557, 8.676], [2.69, 9.259, 1.807], [9.923, 3.21, 3.602], [2.402, 3.37, 6.937], [8.953, 8.185, 10.583], [7.667, 2.54, 1.612], [5.907, 7.789, 1.198]]}}, "structure_relaxed_by_dft": {"cubic_cell_side_angstrom": 10.741, "positions_angstrom": {"Ga": [[6.693, 9.99, 4.748], [2.111, 3.39, 1.752]], "Mg": [[9.089, 10.522, 8.747], [9.918, 2.78, 10.43], [2.802, 6.38, 7.077], [2.411, 1.464, 10.05], [8.47, 5.299, 6.318], [6.979, 5.08, 10.551], [4.737, 2.738, 0.599]], "O": [[0.937, 2.1, 7.503], [1.552, 6.543, 5.403], [1.448, 9.466, 5.392], [4.436, 1.139, 10.144], [9.814, 3.867, 5.451], [6.319, 6.524, 7.384], [2.554, 8.013, 0.026], [8.24, 9.738, 3.738], [9.735, 6.624, 7.151], [10.254, 9.869, 10.373], [7.186, 0.557, 9.362], [4.981, 5.966, 4.493], [6.727, 4.238, 6.409], [10.73, 9.674, 7.695], [6.706, 9.028, 6.416], [0.962, 2.185, 0.536], [5.733, 0.806, 4.704], [7.826, 6.624, 5.006], [3.802, 5.926, 8.873], [3.772, 4.69, 6.446], [9.631, 7.76, 1.651], [10.006, 8.375, 4.803], [0.587, 9.707, 2.533], [1.329, 4.911, 7.679], [7.068, 6.787, 2.441], [5.428, 8.771, 4.092], [6.118, 4.061, 1.455], [8.639, 6.12, 10.579], [0.933, 3.889, 3.104], [3.253, 10.458, 3.482], [6.193, 7.055, 10.072], [3.143, 3.994, 0.274], [2.493, 2.122, 5.313], [7.286, 9.209, 0.667], [2.269, 10.65, 8.673], [1.425, 6.016, 1.412], [3.271, 2.378, 8.38], [5.112, 9.646, 8.994], [8.252, 8.721, 8.784], [4.508, 6.347, 1.392], [10.506, 1.306, 3.161], [2.704, 7.857, 3.267], [10.207, 5.981, 3.297], [5.682, 1.956, 7.334], [9.437, 1.708, 8.758], [1.94, 10.505, 0.457], [5.157, 3.184, 4.089], [1.758, 7.801, 7.848], [6.099, 1.359, 1.428], [3.416, 2.09, 2.074], [9.066, 1.26, 0.894], [7.968, 3.274, 10.448], [0.078, 4.548, 10.339], [8.007, 1.749, 6.61], [7.913, 2.592, 3.707], [3.539, 10.649, 6.365], [5.962, 3.892, 9.274], [9.039, 4.16, 7.961], [9.219, 3.941, 1.853], [4.695, 9.387, 1.218], [3.116, 4.701, 3.0], [4.117, 7.75, 6.289], [10.727, 7.327, 9.797], [10.446, 0.762, 5.753]], "Sn": [[0.102, 0.44, 1.226], [8.734, 7.484, 3.463], [3.433, 9.008, 4.915], [10.267, 10.282, 4.178], [5.069, 4.941, 2.917], [5.224, 4.834, 7.753], [7.363, 2.423, 8.654], [1.259, 8.969, 9.43], [4.359, 0.643, 8.092], [0.335, 7.914, 6.424], [5.926, 10.655, 0.056], [9.828, 2.483, 6.911], [1.628, 5.989, 3.495], [3.047, 5.993, 0.003], [6.584, 2.526, 5.391], [3.876, 1.595, 3.938], [6.379, 8.258, 8.382], [1.449, 0.222, 6.792], [10.158, 5.697, 1.182], [5.977, 7.284, 5.453], [10.43, 5.549, 8.681], [2.69, 9.252, 1.803], [9.914, 3.196, 3.606], [2.386, 3.372, 6.933], [8.949, 8.183, 10.568], [7.661, 2.544, 1.617], [5.904, 7.782, 1.209]]}}, "run_times": ["r²SCAN response to a field in our DFT code, 4 runs (98 to 100 atoms): 26 to 30 s each on one H100."]}